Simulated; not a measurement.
{"formula": "Ba3Fe2O8", "space_group": "C2/m", "property": "band gap and magnetic moments under pressure", "method": {"name": "r²SCAN+U (U = 2.5 eV on Fe), from cells of slightly less and more volume with the shape and atoms relaxed, at 0 K", "program": "dft", "known_error": "In our tests of r²SCAN on nine mostly stiff crystals without moments, the gap's dE/d ln V was on average 1.0 eV from the measured one and its dE/dP 7 meV per GPa, though a soft crystal's error per GPa can be many times that, and those tests say nothing of a magnet's slopes."}, "notes": ["The remaining notes are on the crystal's structure and ground state.", "In our tests on oxides, the gap in r²SCAN with a U missed measured ones by 0.5 eV on average, and was about as often too wide as too narrow.", "r²SCAN+U can choose the wrong magnetic order, or give one to a crystal that really has none.", "With a U, an order of the d orbitals can distort a crystal far more than it really does."], "caution": "Some of these results are doubtful; see the notes after them.", "values": {"gap_slope_with_pressure_meV_per_GPa": -9.6, "gap_slope_with_log_volume_eV": 0.7, "least_direct_gap_slope_with_log_volume_eV": 0.1, "log_moment_slope_with_log_volume": 0.16, "hydrostatic_bulk_modulus_GPa": 73.8}, "structure": {"cell": {"a": 9.848, "b": 5.722, "c": 7.851, "beta": 113.52}, "sites": [["Ba", "2a", 0, 0, 0], ["Ba", "4i", 0.2068, 0, 0.6219], ["Fe", "4i", 0.4074, 0, 0.2189], ["O", "4i", 0.2673, 0, 0.295], ["O", "4i", 0.3089, 0, 0.9842], ["O", "8j", 0.0257, 0.2681, 0.3084]], "relaxed_in": "r²SCAN+U (U = 2.5 eV on Fe)", "starting_structure": "a guess, made by putting other elements into another crystal's structure, and relaxing or resizing it with learned potentials"}, "ground_state": {"method": "r²SCAN+U", "program": "dft", "energy_above_hull_meV_per_atom": 106, "band_gap_eV": 0.39, "magnetic_order": "antiferromagnetic"}, "notes_on_the_results": {"notes": ["With 1% less and more volume (steps of 0.01 in ln V), and the shape and atoms relaxed, in the same magnetic order, the pressure changes by +0.76 and −0.72 GPa, which is a bulk modulus of 73.8 GPa. Each 1% of volume changes a by 0.38%, b by 0.43% and c by 0.27%, and the angles too.", "The r²SCAN+U gap changes by −7 meV when squeezed and by +7 meV when stretched, so dE/d ln V is 0.70 eV and dE/dP is −9.6 meV per GPa.", "The least direct gap changes by −1 meV when squeezed and by +1 meV when stretched, so its dE/d ln V is 0.10 eV and its dE/dP is −1.4 meV per GPa.", "The integral of the spin density's size, which is 0.52 μB per atom, changes by −0.17% when squeezed and by +0.16% when stretched, so d ln m/d ln V is 0.16.", "A slope of under 1 eV in the volume is within the method's error, so even its sign is unsure.", "The remaining notes are on the crystal's structure and ground state.", "The crystal's relaxation began in space group R-3m with 13 atoms in the primitive cell, and didn't keep that symmetry."]}, "run_times": {"this_property": ["r²SCAN+U relaxation in a fixed cell, 7 runs (13 atoms, 192 k-points, spin-polarised): from 26 s (1 step) to 88 s (7 steps) on 16 vCPUs (AMD EPYC), summing to 7.0 min.", "r²SCAN+U single point with band energies, 3 runs (13 atoms, 192 k-points, bands at 50 k-points, spin-polarised): 27 to 30 s each on 16 vCPUs (AMD EPYC), summing to 84 s.", "Together these used 2.2 vCPU-hours."]}}